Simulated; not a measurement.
{"formula": "BaAuZn3", "space_group": "I4mm", "property": "optical response and colour of a metal", "method": {"name": "r²SCAN", "program": "dft", "known_error": "In our tests on 21 metals, its reflectance near 633 nm missed the measured one by 4 percentage points in the median, but by 19 to 28 in copper, TiN and AuAl₂, and in an earlier test by 38 in VN."}, "notes": ["The spectrum is that of independent particles, without local fields or spin–orbit coupling. The free electrons' damping isn't calculated, but taken as 0.1 eV. The transitions between bands are smeared by 0.1 eV, and their lifetimes, which would smooth peaks and dips, are left out.", "A reflectance is a flat surface's at normal incidence, and the colour is that of its mirror reflection in daylight. They and ε are means over polarisations. The film is free-standing and has that mean ε, and the sunlight is AM1.5G. The sphere is far smaller than the wavelength, and a value for a range is a mean over photon energy. The dip is the lowest clear local minimum from 390 to 750 nm, and its place is only rough.", "r²SCAN puts the filled d bands of Au too high, so any transitions from them begin too low, in a true metal by some tenths of an eV.", "The lowest plasmon is taken as the first energy at which ε₁ rises through zero with an ε₂ under 2, or under 5 if that zero is sharp. The strongest peak of energy loss can lie far higher. Over 8 eV ε₁ often grazes zero, so the plasmon can be many eV wide, and another zero could have counted. Its energy hasn't been tested against measurement."], "values": {"unscreened_plasma_energy_of_free_electrons_eV": 4.57, "least_unscreened_plasma_energy_over_polarisations_eV": 3.85, "polarisation_of_plasmon_and_onset": "across c", "lowest_plasmon_eV": 9.79, "interband_onset_eV": null, "reflectance_percent": {"450 nm": 62, "550 nm": 67, "633 nm": 66, "650 nm": 65}, "permittivity_at_633_nm": {"ε1": -11, "ε2": 20}, "dip_in_reflectance": {"wavelength_nm": 420, "reflectance_percent": 53}, "interband_ε2": {"0.5 eV": 67, "0.75 eV": 53, "1 eV": 47, "1.25 eV": 32, "1.5 eV": 24, "2 eV": 19, "3 eV": 8.5, "5 eV": 5.1}, "plasmonic_quality_−ε1/ε2_at_633_nm": 0.53, "colour_CIELAB": {"L*": 86, "a*": -4, "b*": 4, "C*": 6}, "sunlight_absorbed_by_an_opaque_piece_percent": 31, "daylight_through_a_10_nm_film_percent": 25, "width_of_hyperbolic_range_eV": 0.0, "absorption_of_a_small_sphere_in_water_um2_per_um3": {"400 to 700 nm": 21, "700 to 1350 nm": 4.4}, "mean_interband_ε2_from_800_to_2500_nm": 43}, "structure": {"cell": {"a": 4.543, "c": 10.743}, "sites": [["Ba", "2a", 0, 0, 0], ["Au", "2a", 0, 0, 0.3797], ["Zn", "2a", 0, 0, 0.6326], ["Zn", "4b", 0, 0.5, 0.2484]], "relaxed_in": "r²SCAN", "starting_structure": "a calculated one from the Alexandria database"}, "ground_state": {"method": "r²SCAN", "program": "dft", "energy_above_hull_meV_per_atom": 54, "magnetic_order": "none"}, "notes_on_the_results": {"notes": ["The free electrons' plasma energy is 4.57 eV (4.9 across c and 3.8 along c). The plasmon is given for light polarised across c, where the crystal conducts best. With the transitions between bands, the lowest plasmon lies at 9.79 eV, where that polarisation's ε₁ rises through zero and ε₂, with the free electrons' part, is 1.2.", "Up to 8 eV, the mean ε₂ of the transitions between bands has a local peak of 5.2 at 4.9 eV. For light polarised across c, the ε₂ of the transitions between bands is already over 1 at 0.3 eV, the lowest energy that is looked at, so no onset is given. A clear window, in which it stays under 1 just above the plasmon, is looked for only where the plasmon lies under 5 eV.", "At 633 nm, depending on the polarisation, it reflects 65% across c and 67% along c, a contrast of 2 points.", "Between 0.5 and 5 eV, a small sphere of it in water absorbs with its most prominent peak at 4.13 eV, where its cross-section for each volume is 98 μm² per μm³ and ε is −3.4 + 4.0i for the polarisation that absorbs most. The sphere's plasmon needs ε₁ near −3.5 and a small ε₂."]}, "run_times": {"this_property": ["r²SCAN single point with independent-particle optics (5 atoms, 512 k-points, 72 bands, k·p interpolation between the k-points): 51 s on 4 vCPUs (AMD EPYC)."]}}